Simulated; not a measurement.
{"formula": "AgGaSe2", "space_group": "I-42d", "property": "point defect", "of": {"defect": "Se on Ga's site"}, "method": {"name": "HSE06 supercell at one k-point, with the atoms held where r²SCAN+rVV10 left them after a search in PBEsol, and corrected for its size", "program": "VASP 6.6.1, with our DFT code for the band gap and the permittivities, and pydefect 0.10.1 for the correction"}, "notes": ["Charges from +3 to −3 were calculated, in a supercell of 48 atoms whose images lie 10.9 Å apart. There, at one mean-value k-point, away from Γ, VASP relaxed 29 defect structures with PBEsol, and then, with r²SCAN+rVV10, the best at each charge that the defect held. A relaxation stops, often at its first step in the second functional, once it is predicted to gain under 4 meV more in the first or 8 meV in the second, and that gain is counted. One that runs out of steps may have up to 50 meV left. The size correction (after Kumagai and Oba) uses a static permittivity of 10.4.", "Only the nearest neighbours are listed, so longer bonds may be left out.", "The remaining notes are on the crystal's structure and ground state.", "r²SCAN+rVV10 puts Cu's and Ag's filled d levels too high, so such a compound's gap is typically 0.6 to 1.1 eV too narrow, and can close."], "caution": "Some of these results are doubtful; see the notes after them.", "structure": {"cell": {"a": 5.989, "c": 10.916}, "sites": [["Ag", "4a", 0, 0, 0], ["Ga", "4b", 0, 0, 0.5], ["Se", "8d", 0.2813, 0.25, 0.125]], "relaxed_in": "r²SCAN+rVV10", "starting_structure": "a calculated one from the Open Quantum Materials Database"}, "values": {"host_band_gap_eV": 1.44, "stable_charges": [1, 0, -1], "transition_levels": [{"charges": "+1/0", "above_valence_band_eV": 0.54, "below_conduction_band_eV": 0.9}, {"charges": "0/-1", "above_valence_band_eV": 0.76, "below_conduction_band_eV": 0.68}]}, "ground_state": {"method": "r²SCAN+rVV10", "program": "our DFT code", "energy_above_hull_meV_per_atom": 0, "magnetic_order": "none"}, "notes_on_the_results": {"notes": ["VASP then ran HSE06 on five of the defect's structures and on the perfect cell, with the atoms held. Those are the states that were stable in r²SCAN or might become so, and the hybrid hasn't tested any other charge. The valence-band top is the perfect cell's highest level, moved by r²SCAN's step from its k-point to the true top, and the gap of 1.4 eV is HSE06's by our DFT code.", "As the Fermi level rises through the gap, the defect's charge goes from +1 to 0, then −1. (+1/0) lies 0.54 eV above the valence-band top and 0.90 eV below the conduction-band bottom. (0/−1) lies 0.76 eV above the valence-band top and 0.68 eV below the conduction-band bottom.", "Counting from the valence-band top, the study from r²SCAN+rVV10's energies, in the same gap, has (+1/0) at 0.48 eV; (0/−1) at 0.74 eV; (−1/−2) at 1.40 eV.", "At a charge of +1, it has 4 Se at 2.54 to 2.59 Å, where Ga had 4 Se at 2.41 Å. At a charge of 0, with one unpaired electron and 72% of the atoms' spin on two Se, it has 4 Se at 2.52 to 3.03 Å, where Ga had 4 Se at 2.41 Å, and lies 0.7 Å off the site. At a charge of −1, it has 3 Se at 2.47 to 2.62 Å, where Ga had 4 Se at 2.41 Å (of which 1 Se is now 3.24 Å away), and lies 1.0 Å off the site.", "The charge 0 is stable by only 0.11 eV, which is within this method's error, so it may not be stable at all.", "The remaining notes are on the crystal's structure and ground state.", "The crystal's relaxation began in space group Cc with 8 atoms in the primitive cell, and ended within 0.03 Å of the higher symmetry of space group I-42d.", "An estimate puts this formula's other structure higher. It rests on a stored DFT result in our DFT code's r²SCAN+rVV10."], "on_the_method": {"known_error": "This sort of defect wasn't checked systematically, but donors' levels deeper than 0.1 eV were 0.3 eV from measured ones on average, and anion vacancies' 0.5 eV."}}, "run_times": {"this_property": ["Our DFT code, r²SCAN single point, 2 runs (8 atoms): 10 s (60 k-points) and 26 s (200 k-points) on 4 vCPUs (AMD EPYC).", "Our DFT code, r²SCAN single point with band energies (8 atoms, 120 k-points, bands at 172 k-points): 15 s on 16 vCPUs (AMD EPYC).", "Our DFT code, r²SCAN single point with band energies, 2 runs (8 atoms): 17 s (5×5×5 k-mesh, bands at 4 k-points) and 19 s (120 k-points, bands at 5 k-points) on 4 vCPUs (AMD EPYC).", "Our DFT code, HSE06 single point with band energies (8 atoms, 75 k-points, bands at 3 k-points): 1.8 min on 16 vCPUs (AMD EPYC).", "Our DFT code, r²SCAN DFPT Γ-point phonons, permittivity and Born charges with their ground state (8 atoms, 120 k-points, further k-points of its own for the field's response): 1.8 min on 16 vCPUs (AMD EPYC).", "pydefect, finite-size charge corrections, 34 runs: 2 to 5 s each on 4 vCPUs, summing to 88 s.", "Its runs, timed or not, include those on the perfect crystal, and the semilocal search for the defect's structures."]}}